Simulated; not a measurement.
{"formula": "Pd3Pb", "space_group": "Pm-3m", "property": "relaxed structure and ground state", "method": {"name": "BLYP", "program": "dft", "in_general": "The crystal is relaxed with density functional theory in a plane-wave PAW code, using BLYP, a GGA functional, with spin. DFT starts from a learned potential's guess (PET-MAD or PET-OMat) where that lies near the starting structure, and from the starting structure too where the guess goes far. A few collinear magnetic orders are tried wherever a moment survives, and the relaxation keeps the starting symmetry unless such an order lowers it. All this is at 0 K, for perfectly ordered crystals, without zero-point energy, spin–orbit coupling, a Hubbard U or long-range dispersion forces."}, "values": {"volume_Å3_per_atom": 18.68, "density_g_per_cm3": 11.7, "formation_energy_eV_per_atom": -0.238, "band_gap_eV": 0.0, "magnetic_order": "none"}, "structure": {"cell": {"a": 4.212}, "sites": [["Pd", "3c", 0, 0.5, 0.5], ["Pb", "1a", 0, 0, 0]], "relaxed_in": "BLYP", "starting_structure": "a measured one from the Crystallography Open Database", "before_relaxation": {"space_group": "Pm-3m", "cell": {"a": 4.014}, "sites": [["Pd", "3c", 0, 0.5, 0.5], ["Pb", "1a", 0, 0, 0]]}}, "measured": ["Measured at an unlisted temperature: a = 4.014 Å (Zeitschrift für Metallkunde 37, 137, 1946; COD 1538795). Cells that old were often given in kX units, and so may be 0.2% too short. The relaxed volume is 15.5% larger."], "notes_on_the_results": {"notes": ["Relaxed Pd₃Pb: space group Pm-3m, 4 atoms in the primitive cell, 18.68 Å³ per atom, 11.70 g/cm³", "Neighbours: Pd has 8 Pd at 2.98 Å and 4 Pb at 2.98 Å [cuboctahedron]. Pb has 12 Pd at 2.98 Å [cuboctahedron].", "Formation energy: −0.238 eV per atom, from fcc Pd (space group Fm-3m, ferromagnetic in BLYP, unlike the real metal) and fcc Pb (space group Fm-3m).", "Magnetism: no moments. No lower state came from starting with parallel spins.", "Band gap (BLYP): none, as the valence and conduction bands overlap, by at least 0.68 eV. The density of states at the Fermi level, averaged over about 0.1 eV, is 0.19 per eV per atom."]}, "run_times": {"this_calculation": ["BLYP single point, 4 runs (4 atoms): from 3 s (128 k-points, spin-polarised) to 5 s (500 k-points, spin-polarised, light settings) on 4 vCPUs (AMD EPYC), summing to 15 s.", "BLYP relaxation, 2 runs (4 atoms): 4 s (9×9×9 k-mesh, 5 steps) and 9 s (2,916 k-points, 4 steps) on 4 vCPUs (AMD EPYC).", "BLYP single point with band energies, 3 runs (4 atoms, 686 k-points): from 3 s (bands at 4 k-points) to 6 s (bands at 338 k-points) on 4 vCPUs (AMD EPYC), summing to 13 s.", "Together these used 2.7 vCPU-minutes."]}}